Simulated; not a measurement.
{"formula": "LaYW2C3", "space_group": "Cm", "property": "Bader charges", "method": {"name": "r²SCAN, with Bader's analysis of the density", "program": "our DFT code", "known_error": "In our tests on over 100 crystals, our DFT code's and VASP's mean charges of an element differed by 0.01 e in the median, and by about 0.3 e at most, in perchlorates, where our DFT code's match a calculation with all the electrons."}, "notes": ["Sites are numbered by element in the order of the structure's list, and are given only where an element's atoms differ by 0.05 e or more.", "A Bader charge is not an oxidation state: in a salt it's usually smaller, and in an alloy it also counts how the atoms share the space.", "Our own script averages the atoms' charges, and gives any maximum of the density on a bond between two like atoms of a non-metal or metalloid to those atoms.", "Electrons between the atoms, as in an electride, count as an atom's unless the density has a maximum there.", "The values leave out spin–orbit coupling."], "values": {"mean_charges_e": {"La": 1.45, "Y": 1.74, "W": 1.01, "C": -1.74}, "charges_of_unlike_sites_e": {"C1": -1.71, "C2": -1.74, "C3": -1.77}, "mean_basin_volumes_Å3": {"La": 20.1, "Y": 14.8, "W": 17.3, "C": 13.5}}, "structure": {"cell": {"a": 12.2, "b": 3.381, "c": 5.889, "beta": 115.15}, "sites": [["La", "2a", 0, 0, 0], ["Y", "2a", 0.2146, 0, 0.6259], ["W", "2a", 0.4436, 0, 0.4787], ["W", "2a", 0.7605, 0, 0.1225], ["C", "2a", 0.3486, 0, 0.0762], ["C", "2a", 0.6057, 0, 0.7885], ["C", "2a", 0.8526, 0, 0.5283]], "relaxed_in": "r²SCAN", "starting_structure": "a calculated one from the Open Quantum Materials Database"}, "ground_state": {"method": "r²SCAN", "program": "our DFT code", "energy_above_hull_meV_per_atom": 44, "magnetic_order": "none"}, "run_times": {"this_property": ["Our DFT code, r²SCAN single point with Bader charges (7 atoms, 972 k-points): 10 s on 16 vCPUs (AMD EPYC)."]}}